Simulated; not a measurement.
{"subject": "A step of wet etching: the Si–F bond of Si(SiH₃)₃–F, attacked in water by OH⁻, with 6 further water molecules", "context": "The cluster is a free molecule that stands for one site of silicon after a halogen's etch, with no lattice to hold it. The etchant is met in TMAH, KOH and ammonia baths. Clusters and etchants are crossed systematically, so this needn't be a workable etch, and one step's rate isn't a film's etch rate.", "cluster_smiles": "[SiH3][Si:1]([SiH3])([SiH3])[F:2]", "etchant_smiles": "[OH-:3]", "numbered_atoms": "1 is the centre, 2 leaves it, and 3 or an atom like it attacks. Protons on N, O, S and halogens are free to move, so the names are of the starting forms.", "total_charge": -1, "method": {"search": "A learned potential (OrbMol-v2), with a correction for the solvent that we fitted to DFT, searched at random for the complexes, intermediates and saddles, with protons passing directly or by way of the other molecules. It kept only paths on which the named etchant breaks the named bond, though a water may bind the centre too, and which leave the cluster's other bonds whole. So an attack by another of the molecules, on another bond or on a capping group may be faster. Most of that search ran on a quicker network that we taught to copy the potential, which then refined the lowest. All structures are closed shells, so no path by way of radicals, or of the solid's own electrons and holes, was searched.", "structures_and_vibrations": "B3LYP-D4 in PySCF, in a C-PCM continuum of water with SMD's radii (but at least 2 Å for metals), then converged the lowest candidates, followed each saddle downhill to both its ends by relaxations in short steps, and gave the vibrations, by differences of its forces. Its basis is def2-SVP on H to F, and def2-TZVP on heavier atoms without the main groups' f functions, with diffuse functions on N, chalcogens and halogens. Every structure, vibration and energy here is from DFT or beyond. ", "energies": "Final energies are single points by PySCF, in the def2-TZVPD basis with density fitting, in SMD's continuum of water at 25 °C, with SMD18's radii for Br and I and at least 2 Å for each metal. Elements past Kr have def2's scalar-relativistic core potentials, and there is no other relativity, no spin–orbit coupling and no counterpoise correction. The second continuum is C-PCM, with 1.2 times the van der Waals radii (1.32 Å for H, and at least 2.4 Å for metals) and no surface tensions. The values in a vacuum are on the same structures. There most ions with two or more negative charges don't bind their last electrons, which only the basis holds in. CCSD(T) is a composite estimate of its basis limit in a vacuum, with ωB97M-V's solvation energy added: Hartree–Fock in quadruple zeta, MP2's correlation extrapolated from triple and quadruple zeta (both by PySCF), and Psi4's DLPNO-CCSD(T) less its local MP2 in triple zeta, with its normal cut-offs, but for a tight one on pairs and looser ones on triples. The bases are jun-cc-pV(n+d)Z for H, B to F and Al to Cl, cc-pwCVnZ for the d block, and aug-cc-pwCVnZ less its highest diffuse shell for the heavier p block, with core potentials from Cu on. The d block's outer cores and the heavier p block's d shells are correlated, and other cores are frozen. On 14 small reactions of ours, the local approximation was 0.014 eV (0.6% of their mean size) from canonical CCSD(T) on average, and at most 0.04 eV (3%), and bound every complex a little too weakly.", "charges_and_bond_orders": "Charges, Wiberg's bond orders (both in intrinsic atomic orbitals) and frontier levels are ωB97M-V's in SMD. Atoms are numbered by their lines in that point's own structure, and angles are in degrees.", "free_energies": "A free energy adds to each method's energy the zero-point and thermal terms of a rigid rotor and harmonic oscillator, with Grimme's free-rotor entropy for soft modes, at 1 mol/L. Each state is the lowest arrangement that was found for it, with no symmetry number or entropy of conformers, so values are for one bond. Changes of conformer and of hydrogen bonds, the moves of protons away from an intermediate's centre or within the reactants' and products' complexes, and a metal's uptake of water are all taken to be fast.", "barriers_and_rates": "The barrier is the largest rise in free energy along the path, from the separate reactants, their complex, or any intermediate that is reached before that rise's top. B3LYP-D4, with estimated thermal terms, judges which minima off the path are so reached. But where such a minimum seemed deep enough to raise the barrier, and its way in lay within about 30 kJ/mol of that top, ωB97M-V at 25 °C settles it for all methods. Every method's barrier is along the path that is lowest by ωB97M-V, which needn't be its own lowest. Rates are Eyring's, with no tunnelling or recrossing. The continuum is that of pure water at 25 °C at every temperature, which is a rough stand-in for a hot or concentrated bath, and its own entropy is counted in the energy. Bringing molecules together costs a gas's entropy here, so a barrier from the separate reactants probably grows too fast with temperature, by roughly 15 kJ/mol in 100 K, and these rates give no reliable activation energy."}, "known_errors": "These calculations missed their check against measurements, in every method. On 31 measured rates of molecules in water, ωB97M-V's barriers are 13 kJ/mol (17%) off on average, which is over a hundredfold in rate. It orders 49 of 53 clearly different pairs of molecules' rates rightly, but its differences are about as far off as the measured ones are large. Against 19 etch rates of Si, Ge and their compounds, each taken as one site's barrier, it's 27 kJ/mol (30%) off, and orders only 16 of 21 clear pairs rightly, so it doesn't predict selectivities. Its 22 activation energies are 30 kJ/mol (51%) too low on average. No molecule tested an oxidation, fluoride's attack on Si, or any bond of Si or Ge but Si–O, and nothing tested HfO₂, ZrO₂, a low-k film or any III–V compound but AlN. Water's own path also runs in such a bath, so a barrier above water's doesn't mean that this etchant slows the step. In our own tests, three new searches in place of the one, with an earlier and less thorough way of following them up, moved 102 barriers by 4 kJ/mol (6%) on average, 13 of them by over 10, and by at most 26. Converging and vibrating the structures again in a triple-zeta basis on every atom moved 21 smaller cases' barriers by 1.2 kJ/mol (1.4%) on average, and by at most 4. The forces leave out the grid's response. Adding it, on a finer grid, moved 34 structures' free energies by 0.3 kJ/mol on average (0.4% of a typical barrier), and by at most 3.", "separate_reactants": {"about": "The zero of every level is the cluster alone at 1 mol/L, and the etchant together with its waters at 1 mol/L, each in the continuum. The etchant's waters are arranged as in a further search, for forms with fewer hydrogen bonds, whose softer vibrations lower the free energy. ", "cluster": {"centre": "Si2", "centre's_charge": 0.55, "centre's_neighbours": [{"atoms": "Si2–F1", "group": "F, which leaves", "length_ang": 1.655, "bond_order": 0.59, "charge": -0.59, "hydrogen_bonds_accepted": 0}, {"atoms": "Si2–Si3", "group": "SiH₃", "length_ang": 2.353, "bond_order": 0.97, "charge": 0.38, "angle_from_the_leaving_atom": 108}, {"atoms": "Si2–Si4", "group": "SiH₃", "length_ang": 2.353, "bond_order": 0.97, "charge": 0.38, "angle_from_the_leaving_atom": 108}, {"atoms": "Si2–Si5", "group": "SiH₃", "length_ang": 2.353, "bond_order": 0.97, "charge": 0.38, "angle_from_the_leaving_atom": 108}], "highest_filled_eV": -9.659, "lowest_empty_eV": 0.557}, "etchant_with_its_waters": {"molecules": "OH⁻ + 6 H₂O", "highest_filled_eV": -10.06}}, "mechanism": "associative: the centre takes a new group, and the bond breaks afterwards", "lowest_path_found": [{"point": "saddle 1", "what": "Between the two ends of its descents, Si2–O8 forms and H29 moves from O8 to O10.", "unstable_mode_per_cm": "500i", "that_mode_mostly_changes": ["O10–H29", "O8–H29"], "free_energy_at_25_C_kJ_per_mol": {"ωB97M-V": 14.6, "PBE0-D3(BJ)": 20.7, "r²SCAN-D4": 15.4, "LC-ωPBE-D3(BJ)": 17.8, "ωB97M-V in C-PCM": 18.2}, "energy_without_thermal_terms_by_ωB97M-V_kJ_per_mol": -50.9, "centre": "Si2", "centre's_charge": 0.55, "centre's_neighbours": [{"atoms": "Si2–F5", "group": "F, which leaves", "length_ang": 1.735, "bond_order": 0.46, "charge": -0.66, "hydrogen_bonds_accepted": 0}, {"atoms": "Si2–Si1", "group": "SiH₃", "length_ang": 2.347, "bond_order": 0.96, "charge": 0.38, "angle_from_the_leaving_atom": 97}, {"atoms": "Si2–Si3", "group": "SiH₃", "length_ang": 2.347, "bond_order": 0.96, "charge": 0.38, "angle_from_the_leaving_atom": 97}, {"atoms": "Si2–Si4", "group": "SiH₃", "length_ang": 2.349, "bond_order": 0.96, "charge": 0.38, "angle_from_the_leaving_atom": 97}, {"atoms": "Si2–O8", "group": "OH₂", "length_ang": 2.198, "bond_order": 0.26, "charge": -0.78, "hydrogen_bonds_accepted": 1, "angle_from_the_leaving_atom": 179}], "other_changing_bonds": [{"atoms": "O8–H29", "length_ang": 1.148, "bond_order": 0.49}, {"atoms": "O10–H29", "length_ang": 1.293, "bond_order": 0.36}]}, {"point": "intermediate 1", "what": "an adduct", "molecules": "Si₄H₁₀OF⁻ + 6 H₂O", "free_energy_at_25_C_kJ_per_mol": {"ωB97M-V": -9.5, "PBE0-D3(BJ)": -0.5, "r²SCAN-D4": -1.9, "LC-ωPBE-D3(BJ)": -1.9, "ωB97M-V in C-PCM": -13.4}, "energy_without_thermal_terms_by_ωB97M-V_kJ_per_mol": -91.4, "centre": "Si2", "centre's_charge": 0.61, "centre's_neighbours": [{"atoms": "Si2–F5", "group": "F, which leaves", "length_ang": 1.888, "bond_order": 0.33, "charge": -0.7, "hydrogen_bonds_accepted": 0}, {"atoms": "Si2–Si1", "group": "SiH₃", "length_ang": 2.347, "bond_order": 0.95, "charge": 0.36, "angle_from_the_leaving_atom": 85}, {"atoms": "Si2–Si3", "group": "SiH₃", "length_ang": 2.352, "bond_order": 0.94, "charge": 0.35, "angle_from_the_leaving_atom": 85}, {"atoms": "Si2–Si4", "group": "SiH₃", "length_ang": 2.352, "bond_order": 0.94, "charge": 0.35, "angle_from_the_leaving_atom": 85}, {"atoms": "Si2–O8", "group": "OH", "length_ang": 1.818, "bond_order": 0.5, "charge": -0.87, "hydrogen_bonds_accepted": 2, "angle_from_the_leaving_atom": 178}]}, {"point": "saddle 2", "what": "Between the two ends of its descents, Si2–F5 breaks.", "unstable_mode_per_cm": "92i", "that_mode_mostly_changes": ["Si2–F5"], "free_energy_at_25_C_kJ_per_mol": {"ωB97M-V": -8.6, "PBE0-D3(BJ)": -1.3, "r²SCAN-D4": -4.8, "LC-ωPBE-D3(BJ)": -0.8, "ωB97M-V in C-PCM": -10.3}, "energy_without_thermal_terms_by_ωB97M-V_kJ_per_mol": -86.5, "centre": "Si2", "centre's_charge": 0.64, "centre's_neighbours": [{"atoms": "Si2–F5", "group": "F, which leaves", "length_ang": 2.158, "bond_order": 0.18, "charge": -0.66, "hydrogen_bonds_accepted": 2}, {"atoms": "Si2–Si1", "group": "SiH₃", "length_ang": 2.348, "bond_order": 0.94, "charge": 0.35, "angle_from_the_leaving_atom": 79}, {"atoms": "Si2–Si3", "group": "SiH₃", "length_ang": 2.347, "bond_order": 0.94, "charge": 0.33, "angle_from_the_leaving_atom": 85}, {"atoms": "Si2–Si4", "group": "SiH₃", "length_ang": 2.402, "bond_order": 0.88, "charge": 0.24, "angle_from_the_leaving_atom": 178}, {"atoms": "Si2–O6", "group": "OH", "length_ang": 1.684, "bond_order": 0.72, "charge": -0.88, "hydrogen_bonds_accepted": 1, "angle_from_the_leaving_atom": 84}]}, {"point": "the products' complex", "molecules": "Si₄H₁₀O + F⁻ + 6 H₂O", "free_energy_at_25_C_kJ_per_mol": {"ωB97M-V": -25.1, "PBE0-D3(BJ)": -29.6, "r²SCAN-D4": -29.7, "LC-ωPBE-D3(BJ)": -24.4, "ωB97M-V in C-PCM": -27.7}, "energy_without_thermal_terms_by_ωB97M-V_kJ_per_mol": -103.3, "centre": "Si2", "centre's_charge": 0.5, "centre's_neighbours": [{"atoms": "Si2–F5", "group": "F, which leaves", "length_ang": 3.618, "bond_order": 0, "charge": -0.68, "hydrogen_bonds_accepted": 3}, {"atoms": "Si2–Si1", "group": "SiH₃", "length_ang": 2.354, "bond_order": 0.96, "charge": 0.36}, {"atoms": "Si2–Si3", "group": "SiH₃", "length_ang": 2.354, "bond_order": 0.95, "charge": 0.36}, {"atoms": "Si2–Si4", "group": "SiH₃", "length_ang": 2.349, "bond_order": 0.97, "charge": 0.38}, {"atoms": "Si2–O6", "group": "OH", "length_ang": 1.671, "bond_order": 0.75, "charge": -0.88, "hydrogen_bonds_accepted": 2}]}], "barrier": {"at_25_C_kJ_per_mol": {"ωB97M-V": 14.6, "PBE0-D3(BJ)": 20.7, "r²SCAN-D4": 15.4, "LC-ωPBE-D3(BJ)": 17.8, "ωB97M-V in C-PCM": 18.2}, "range_over_the_methods_kJ_per_mol": 6.1, "that_range_as_percent_of_ωB97M-V's_barrier": 42, "by_ωB97M-V_it_runs": "from the separate reactants to saddle 1", "its_parts_by_ωB97M-V_kJ_per_mol": {"energy_in_a_vacuum": -93.5, "the_continuum": 42.7, "zero_point_energy": 5.4, "thermal_enthalpy": -2.2, "minus_T_times_entropy": 62.3}, "the_same_rise_by_the_structures'_B3LYP-D4_kJ_per_mol": 27.5}, "rates": [{"celsius": 25, "barrier_by_ωB97M-V_kJ_per_mol": 14.6, "log10_of_the_rate_per_second_with_1_mol_per_L_of_etchant": {"ωB97M-V": 10.2, "PBE0-D3(BJ)": 9.2, "r²SCAN-D4": 10.1, "LC-ωPBE-D3(BJ)": 9.7, "ωB97M-V in C-PCM": 9.6}, "log10_of_the_dilute_rate_constant_from_the_separate_reactants_by_ωB97M-V_L_per_mol_s": "so high that the reactants' meeting would limit it"}, {"celsius": 80, "barrier_by_ωB97M-V_kJ_per_mol": 25.9, "log10_of_the_rate_per_second_with_1_mol_per_L_of_etchant": {"ωB97M-V": 9.0, "PBE0-D3(BJ)": 8.1, "r²SCAN-D4": 8.9, "LC-ωPBE-D3(BJ)": 8.6, "ωB97M-V in C-PCM": 8.5}}], "no_reactants'_complex": "By ωB97M-V at 25 °C, the lowest that was found lies above both the separate reactants and a saddle or held point that leads on from it, so it's left out, and the path starts from the separate reactants.", "net_reaction": {"about": "That bond's reaction with the neutral reagent, between separate molecules in the continuum with no explicit water, each at 1 mol/L but for water, which is pure. Against eight measured equilibria, ωB97M-V's net reactions are 28 kJ/mol (109%) too favourable for the four in which HF replaces a borate's OH, and 6 (47%) off on average for the rest. Against the NBS tables (Wagman et al., J. Phys. Chem. Ref. Data 11, Suppl. 2, 1982), ωB97M-V in SMD hydrates a lone HF 14 kJ/mol (43%) too weakly, and a water 4 kJ/mol (16%) too strongly, which by itself makes the side with HF too high.", "smiles": "F[Si]([SiH3])([SiH3])[SiH3] + O >> F + O[Si]([SiH3])([SiH3])[SiH3]", "free_energy_at_25_C_kJ_per_mol": {"ωB97M-V": 31.5, "PBE0-D3(BJ)": 28.7, "r²SCAN-D4": 32.1, "LC-ωPBE-D3(BJ)": 29.7, "CCSD(T)": 30.8, "ωB97M-V in C-PCM": 28.6}, "energy_without_thermal_terms_by_ωB97M-V_kJ_per_mol": 39.8}, "starts_in_the_search": 9019, "series": ["Si–F, with H or SiH₃ on the centre, in which what changes is the number of SiH₃ groups on the centre", "Si(SiH₃)₃–F with each etchant"], "structures_ang": {"the separate cluster": ["F -0.665 1.652 -1.387", "Si -0.177 0.442 -0.370", "Si -0.262 -1.583 -1.567", "Si 2.020 0.928 0.317", "Si -1.659 0.408 1.457", "H 0.639 -1.534 -2.748", "H 0.185 -2.668 -0.656", "H -1.647 -1.870 -2.024", "H 2.937 0.975 -0.852", "H 2.462 -0.149 1.241", "H 2.073 2.232 1.028", "H -1.228 -0.676 2.378", "H -1.630 1.705 2.182", "H -3.047 0.138 1.001"], "saddle 1": ["Si 0.780 -2.754 -2.002", "Si -1.150 -1.532 -1.462", "Si -1.574 0.527 -2.505", "Si -2.148 -1.951 0.623", "F -2.255 -2.478 -2.408", "O 2.267 1.075 -1.555", "O 0.771 3.156 -0.609", "O 0.266 -0.371 -0.248", "O 1.689 -1.662 1.707", "O -0.470 1.515 1.114", "O 0.115 0.019 3.373", "O 0.440 3.438 2.824", "H 1.881 -1.873 -2.477", "H 1.288 -3.489 -0.810", "H 0.519 -3.763 -3.067", "H -0.333 1.118 -3.072", "H -2.555 0.395 -3.619", "H -2.132 1.509 -1.536", "H -3.359 -2.806 0.470", "H -1.217 -2.660 1.541", "H -2.573 -0.696 1.297", "H 1.835 1.906 -1.233", "H 0.266 2.599 0.053", "H 1.232 3.820 -0.077", "H 0.999 0.035 -0.768", "H 3.099 1.015 -1.062", "H 1.419 -2.592 1.701", "H 1.184 -1.250 0.959", "H -0.118 0.502 0.392", "H -1.430 1.606 1.020", "H 0.687 -0.653 2.946", "H -0.157 0.587 2.610", "H 0.103 2.725 2.222", "H 0.632 2.982 3.656"], "intermediate 1": ["Si -2.884 -1.542 1.001", "Si -1.376 -1.350 -0.788", "Si -2.012 -0.089 -2.668", "Si 0.400 -2.881 -0.977", "F -2.409 -2.723 -1.572", "O 1.681 1.143 -1.415", "O 1.221 3.150 0.501", "O -0.418 -0.038 0.028", "O 0.647 -0.576 2.415", "O -1.365 2.324 0.803", "O 2.637 1.310 2.100", "O 3.746 -0.098 0.018", "H -4.282 -1.283 0.548", "H -2.881 -2.926 1.559", "H -2.631 -0.621 2.147", "H -1.591 -0.741 -3.943", "H -3.498 0.043 -2.748", "H -1.463 1.299 -2.699", "H 0.121 -4.133 -0.214", "H 0.617 -3.305 -2.392", "H 1.714 -2.372 -0.482", "H 1.591 1.956 -0.872", "H 0.251 2.987 0.632", "H 1.335 4.112 0.485", "H 0.331 0.309 -0.509", "H 2.455 0.681 -1.019", "H -0.033 -0.357 3.070", "H 0.220 -0.397 1.529", "H -1.106 1.407 0.497", "H -1.956 2.663 0.114", "H 2.179 2.020 1.598", "H 1.920 0.664 2.313", "H 3.409 0.374 0.822", "H 3.431 -1.010 0.117"], "saddle 2": ["Si -1.882 2.162 -1.218", "Si -0.641 1.110 0.473", "Si 1.425 2.112 0.964", "Si -1.823 1.911 2.405", "F 0.344 0.345 -1.288", "O -0.908 -0.515 0.830", "O 2.294 -1.403 -0.858", "O -0.115 -2.765 -0.502", "O -1.294 -2.911 -3.012", "O -0.298 -0.469 -3.678", "O 0.477 -1.373 3.029", "O 2.953 -1.288 1.846", "H -2.879 3.136 -0.682", "H -2.651 1.147 -1.993", "H -1.032 2.910 -2.186", "H 1.221 3.591 0.916", "H 2.565 1.794 0.064", "H 1.860 1.797 2.356", "H -1.311 1.388 3.711", "H -1.770 3.402 2.523", "H -3.281 1.568 2.387", "H -0.615 -1.224 0.202", "H 1.647 -0.674 -1.019", "H 2.557 -1.310 0.086", "H 0.805 -2.461 -0.679", "H -0.524 -2.872 -1.393", "H -0.881 -3.572 -3.588", "H -0.956 -2.037 -3.339", "H -0.958 0.142 -4.038", "H -0.077 -0.115 -2.774", "H 0.358 -0.710 3.726", "H -0.091 -1.058 2.283", "H 2.087 -1.285 2.326", "H 3.395 -0.471 2.122"], "the products' complex": ["Si -1.775 3.054 -1.005", "Si -0.384 2.023 0.589", "Si 1.595 3.274 0.837", "Si -1.498 1.890 2.652", "F 1.080 -0.037 -2.000", "O -0.042 0.450 0.143", "O 2.807 -1.845 -1.264", "O 0.817 -3.774 -1.583", "O -0.408 -3.493 0.908", "O -0.828 -1.773 -2.674", "O 1.057 -1.337 1.932", "O -2.069 -1.479 -0.135", "H -2.098 4.440 -0.573", "H -3.047 2.299 -1.162", "H -1.107 3.120 -2.333", "H 1.264 4.662 1.259", "H 2.349 3.340 -0.444", "H 2.481 2.666 1.867", "H -0.654 1.190 3.658", "H -1.795 3.259 3.153", "H -2.779 1.146 2.518", "H 0.438 0.276 -0.753", "H 2.198 -1.117 -1.571", "H 3.516 -1.878 -1.923", "H 1.608 -3.200 -1.461", "H 0.189 -3.178 -2.056", "H 0.145 -2.803 1.342", "H 0.051 -3.668 0.052", "H -0.121 -1.100 -2.508", "H -1.397 -1.700 -1.875", "H 0.767 -1.058 2.813", "H 0.685 -0.660 1.319", "H -1.605 -2.251 0.266", "H -1.440 -0.740 0.015"]}, "run_times": ["search by a learned potential (OrbMol-v2) plus a model of solvation (34 atoms): 858 s on 32 vCPUs (AMD EPYC).", "convergence of saddles, with the descents to their ends, by B3LYP-D4 in C-PCM water, in PySCF, 4 runs (34 atoms): 846 to 1,064 s each on 16 vCPUs (AMD EPYC).", "relaxation of the lowest candidates by B3LYP-D4 in C-PCM water, in PySCF, 5 runs (34 atoms): 231 to 792 s each on 16 vCPUs (AMD EPYC, Intel Xeon).", "vibrations by B3LYP-D4 in C-PCM water, in PySCF, 6 runs (34 atoms): 1,054 to 1,343 s each on 32 vCPUs (AMD EPYC, Intel Xeon).", "def2-TZVPD single points in PySCF, in four functionals in SMD water, and in ωB97M-V also in C-PCM and a vacuum, 6 runs (34 atoms): 701 to 966 s each on 8 vCPUs (AMD EPYC, Intel Xeon).", "search by a learned potential (OrbMol-v2) plus a model of solvation, 3 runs (14 to 20 atoms): 19 to 803 s each on 16 vCPUs (AMD EPYC).", "relaxation of the lowest candidates by B3LYP-D4 in C-PCM water, in PySCF, 5 runs (2 to 20 atoms): 12 to 267 s each on 4 vCPUs (AMD EPYC).", "vibrations by B3LYP-D4 in C-PCM water, in PySCF, 3 runs (14 to 20 atoms): 125 to 323 s each on 16 vCPUs (AMD EPYC).", "search by a learned potential (OrbMol-v2) plus a model of solvation, 2 runs (2 to 3 atoms): 10 to 11 s each on 4 vCPUs (AMD EPYC).", "vibrations by B3LYP-D4 in C-PCM water, in PySCF, 2 runs (2 to 3 atoms): 7 s each on 4 vCPUs (AMD EPYC).", "def2-TZVPD single points in PySCF, in four functionals in SMD water, and in ωB97M-V also in C-PCM and a vacuum, 5 runs (2 to 20 atoms): 11 to 290 s each on 4 vCPUs (AMD EPYC)."]}